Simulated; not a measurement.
{"formula": "ThOS", "space_group": "P4/nmm", "property": "relaxed structure and ground state", "method": {"name": "BLYP", "program": "dft", "in_general": "The crystal is relaxed with density functional theory in a plane-wave PAW code, using BLYP, a GGA functional, with spin. DFT starts from a learned potential's guess (PET-MAD or PET-OMat) where that lies near the starting structure, and from the starting structure too where the guess goes far. A few collinear magnetic orders are tried wherever a moment survives, and the relaxation keeps the starting symmetry unless such an order lowers it. All this is at 0 K, for perfectly ordered crystals, without zero-point energy, spin–orbit coupling, a Hubbard U or long-range dispersion forces."}, "notes": ["Thorium has no stable isotope, so this crystal is radioactive."], "structure": {"origin_choice": 2, "cell": {"a": 4.033, "c": 6.913}, "sites": [["Th", "2c", 0.25, 0.25, 0.1986], ["O", "2a", 0.75, 0.25, 0], ["S", "2c", 0.25, 0.25, 0.6383]], "relaxed_in": "BLYP", "starting_structure": "a measured one from the Crystallography Open Database", "before_relaxation": {"space_group": "P4/nmm", "origin_choice": 2, "cell": {"a": 3.958, "c": 6.747}, "sites": [["Th", "2c", 0.25, 0.25, 0.2008], ["O", "2a", 0.75, 0.25, 0], ["S", "2c", 0.25, 0.25, 0.6383]]}}, "values": {"volume_Å3_per_atom": 18.74, "density_g_per_cm3": 8.27, "formation_energy_eV_per_atom": -3.125, "band_gap_eV": 1.39, "least_direct_gap_eV": 1.39, "magnetic_order": "none"}, "measured": ["Measured at 100 K: a = 3.958 Å and c = 6.747 Å (Koscielski et al., Inorganic Chemistry, 2012; COD 4329799). The relaxed volume is 6.4% larger. In the measured cell, the relaxed fractional coordinates put every atom within 0.02 Å of its measured place."], "notes_on_the_results": {"notes": ["Relaxed ThOS: space group P4/nmm, 6 atoms in the primitive cell, 18.74 Å³ per atom, 8.27 g/cm³", "Neighbours: Th has 4 O at 2.44 Å and 5 S (1 at 3.04 and 4 at 3.07 Å) [1 more S at 3.87 Å]. O has 4 Th at 2.44 Å. S has 5 Th (1 at 3.04 and 4 at 3.07 Å). The shortest Th–Th distance is 3.96 Å.", "Formation energy: −3.125 eV per atom, from fcc Th (space group Fm-3m), O₂ molecules and orthorhombic S₈ (space group Fddd).", "Magnetism: no moments survive from a start with parallel spins.", "Band gap (BLYP): 1.39 eV, direct, at Γ."]}, "run_times": {"this_calculation": ["BLYP single point, 2 runs (6 atoms): 5 s (384 k-points) and 16 s (96 k-points, spin-polarised) on 4 vCPUs.", "BLYP relaxation (6 atoms, 96 k-points, 6 steps): 11 s on 4 vCPUs (AMD EPYC).", "BLYP single point with band energies, 2 runs (6 atoms, 96 k-points): 4 s (bands at 3 k-points) and 20 s (bands at 70 k-points) on 4 vCPUs.", "Together these used 3.7 vCPU-minutes."]}}